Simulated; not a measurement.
{"formula": "LaPt7Sb2P2", "space_group": "I4/mmm", "property": "electric field gradients and quadrupole couplings", "method": {"name": "r²SCAN", "program": "dft", "known_error": "In our tests on 74 crystals, 83 quadrupole couplings of various elements lay typically 10% from the measured ones, and within 25% four times in five, though small ones can be far off."}, "notes": ["The gradients are for atoms at rest. Vzz is the tensor's principal value of largest size. A coupling is the size of eQVzz/h, for the isotope's tabulated quadrupole moment Q (Stone, IAEA, INDC(NDS)-0833, 2021). A site's number counts its element's sites in the structure's order.", "Spin–orbit coupling is left out, which can move the gradients at and beside Pt and Sb. In our tests it moved some heavy elements' by next to nothing, and Bi's in Bi₂Se₃ by over half."], "caution": "Some of these results are doubtful; see the notes after them.", "values": {"sites": {"La": {"Vzz_1e21_V_per_m2": -11.2, "asymmetry": 0.0, "isotope": "139La", "quadrupole_coupling_size_MHz": 55.6, "highest_NQR_line_MHz": 11.9}, "Pt1": {"Vzz_1e21_V_per_m2": null}, "Pt2": {"Vzz_1e21_V_per_m2": null}, "Pt3": {"Vzz_1e21_V_per_m2": null}, "Sb": {"Vzz_1e21_V_per_m2": -18.0, "asymmetry": 0.0, "Vzz_axis": "along c (towards a neighbouring Pt)", "isotope": "121Sb", "quadrupole_coupling_size_MHz": 236, "highest_NQR_line_MHz": 70.7}, "P": {"Vzz_1e21_V_per_m2": -3.85, "asymmetry": 0.0}}}, "structure": {"cell": {"a": 3.978, "c": 29.834}, "sites": [["La", "2a", 0, 0, 0], ["Pt", "2b", 0, 0, 0.5], ["Pt", "4e", 0, 0, 0.3019], ["Pt", "8g", 0, 0.5, 0.0794], ["Sb", "4e", 0, 0, 0.2121], ["P", "4e", 0, 0, 0.3786]], "relaxed_in": "r²SCAN", "starting_structure": "a calculated one from the Alexandria database"}, "ground_state": {"method": "r²SCAN", "program": "dft", "energy_above_hull_meV_per_atom": 122, "magnetic_order": "none"}, "notes_on_the_results": {"notes": ["In 10²¹ V/m², Vzz comes out as −25.0 (asymmetry 0.00) at Pt1, −31.6 (asymmetry 0.00) at Pt2 and +13.4 (asymmetry 0.03) at Pt3. That isn't given as a value, since it's what is left of large parts that cancel, on which our codes have disagreed.", "By Löwdin's projections, Sb's p orbital along the axis of Vzz holds 1.12 electrons, and the two across it 1.02 each on average. These counts move charge from anions to cations, so they compare only between sites with like neighbours, and to about 0.03 electron. In our tests an imbalance of under 0.2 electron followed the gradient poorly.", "At La and P, a coarser mesh of k-points may change the gradient by up to a quarter, or by 0.04 × 10²¹ V/m² where it is small."]}, "run_times": {"this_property": ["r²SCAN single point with electric field gradients (12 atoms, 1,024 k-points): 30 s on 16 vCPUs (Intel Xeon).", "r²SCAN single point with electric field gradients (12 atoms, 400 k-points): 38 s on 4 vCPUs (Intel Xeon).", "r²SCAN single point (12 atoms, 400 k-points): 61 s on 4 vCPUs (Intel Xeon).", "Together these used 15 vCPU-minutes."]}}